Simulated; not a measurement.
{"formula": "Rb2Cu2TiS4", "space_group": "P4_2/mcm", "property": "elastic stiffness", "method": {"name": "r²SCAN, from the stresses under strains of about 1% with the atoms relaxed, at 0 K", "program": "dft", "known_error": "In our tests of r²SCAN on semiconductors and insulators without moments, the bulk modulus was typically 6% from the measured one (167 crystals), and the shear modulus 4%, mostly too high (57)."}, "notes": ["The constants are the independent ones, in Voigt's notation, with x along a and y in the plane of a and b.", "The first three moduli are a polycrystal's, as Hill's means of Reuss's and Voigt's bounds, and they give the sound speeds and the Debye temperature. The hydrostatic bulk modulus is a single crystal's, in the limit of zero pressure. The minimum conductivity is Cahill's estimate of what vibrations alone would carry in the same solid fully disordered, at high temperature, and isn't the crystal's.", "An elastically stable crystal can still have unstable vibrations.", "The remaining notes are on the crystal's structure and ground state.", "r²SCAN puts Cu's and Ag's filled d levels too high, so such a compound's gap is typically 0.6 to 1.1 eV too narrow, and can close."], "values": {"bulk_modulus_GPa": 36.9, "shear_modulus_GPa": 22.1, "young_modulus_GPa": 55.2, "poisson_ratio": 0.25, "elastically_stable": true, "elastic_constants_GPa": {"C11": 81.8, "C12": 18.1, "C13": 20.5, "C33": 54.6, "C44": 17.5, "C66": 25.5}, "density_g_per_cm3": 3.79, "hydrostatic_bulk_modulus_GPa": 36.3, "bulk_modulus_bounds_GPa": [36.3, 37.4], "shear_modulus_bounds_GPa": [21.4, 22.7], "universal_anisotropy_index": 0.33, "bulk_over_shear_modulus": 1.67, "young_moduli_along_x_y_z_GPa": [72.6, 72.6, 46.2], "linear_compressibilities_along_x_y_z_per_TPa": [7.39, 7.39, 12.8], "longitudinal_sound_speed_km_per_s": 4.18, "transverse_sound_speed_km_per_s": 2.41, "mean_sound_speed_km_per_s": 2.68, "debye_temperature_K": 280, "minimum_lattice_thermal_conductivity_W_per_m_K": 0.62}, "structure": {"cell": {"a": 5.591, "c": 13.294}, "sites": [["Rb", "4i", 0.2611, 0.2611, 0], ["Cu", "4e", 0, 0.5, 0.25], ["Ti", "2b", 0, 0, 0.25], ["S", "8o", 0.2387, 0.2387, 0.3454]], "relaxed_in": "r²SCAN", "starting_structure": "a measured one from the Crystallography Open Database"}, "ground_state": {"method": "r²SCAN", "program": "dft", "energy_above_hull_meV_per_atom": 0, "magnetic_order": "none"}, "run_times": {"this_property": ["r²SCAN relaxation in a fixed cell for the elastic constants, 5 runs (18 atoms, 64 k-points): from 15 s (2 steps) to 29 s (5 steps) on 16 vCPUs (AMD EPYC), summing to 1.8 min."]}}